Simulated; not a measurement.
{"formula": "VFe2AlB4", "space_group": "Pmmm", "property": "magnetic moments under pressure", "method": {"name": "r²SCAN, from cells of slightly less and more volume with the shape and atoms relaxed, at 0 K", "program": "dft", "known_error": "In our tests of r²SCAN on three strongly magnetic metals, the net moment's fall with pressure was within 12% of the measured one in two of them, but three times too small in YFe₂, and in 29 crystals whose d ln m/d ln V was 1 or more, another meta-GGA found no magnetic order in half, and typically differed by a factor of two in the rest."}, "notes": ["The remaining notes are on the crystal's structure and ground state.", "r²SCAN puts the magnetic metals Cr, Fe and Co too low in energy beside many of their compounds, so one that has been made can seem unstable, most of all where that element is among its competing phases.", "r²SCAN can give a metal moments that are too large, or that the real one lacks, and can choose the wrong order."], "structure": {"cell": {"a": 2.929, "b": 2.929, "c": 8.005}, "sites": [["V", "1a", 0, 0, 0], ["Fe", "2r", 0, 0.5, 0.2996], ["Al", "1d", 0.5, 0, 0.5], ["B", "2s", 0.5, 0, 0.2232], ["B", "2t", 0.5, 0.5, 0.1088]], "relaxed_in": "r²SCAN", "starting_structure": "a calculated one, made by putting other elements into a structure from the Materials Project or the Crystallography Open Database and relaxing it with the learned potential PET-OMat"}, "values": {"log_moment_slope_with_log_volume": 1.45, "hydrostatic_bulk_modulus_GPa": 239}, "ground_state": {"method": "r²SCAN", "program": "dft", "energy_above_hull_meV_per_atom": 3, "magnetic_order": "antiferromagnetic"}, "notes_on_the_results": {"notes": ["With 2% less and more volume (steps of 0.02 in ln V), and the shape and atoms relaxed, in the same magnetic order, the pressure changes by +4.99 and −4.57 GPa, which is a bulk modulus of 239 GPa. Each 1% of volume changes a by 0.39%, b by 0.26% and c by 0.34%.", "The integral of the spin density's size, which is 0.45 μB per atom, changes by −2.83% when squeezed and by +2.95% when stretched, so d ln m/d ln V is 1.45."]}, "run_times": {"this_property": ["r²SCAN relaxation in a fixed cell, 6 runs (16 atoms, 676 k-points, spin-polarised): from 33 s (2 steps) to 67 s (4 steps) on 16 vCPUs (AMD EPYC), summing to 4.8 min."]}}